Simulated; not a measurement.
{"series": "Permittivity and gap: rutile TiO₂, as a (001) film strained towards the lattice of SnO₂", "what_changes": "the share of the misfit", "about": "These values are gathered from the members' own records, and the series may have further members that aren't given here. A pair of members is compared in the methods that have both. The methods disagree on it if two put it in opposite orders, each by more than any stated margin, and it's otherwise too close to tell if one is within that margin. Signs are counted likewise. A percentage is null where the mean size is within the margin. Agreement between methods doesn't show that they're right.", "quantities": [{"quantity": "1000 over the static permittivity normal to the film", "methods_and_checks": ["DFT in VASP at 0 K, in small ordered cells, from structures that the learned potential PET-MAD proposed. Each functional has its own relaxations. A ferroelectric cell's permittivity is that of one frozen domain. So a dopant or strain that makes it more polar can lower it here, and yet raise it at room temperature, by bringing the Curie point nearer. No such permittivity has a check against measurements. Of the checks against measurements that bear on such cells, r²SCAN+rVV10 passed 1 and missed 3, as the members' records say. Undoped rutile TiO₂ is much too soft here. Its permittivity in r²SCAN+rVV10 is about 270 along a and 440 along c, against a measured 90 and 167 at room temperature, and 115 and 251 at 4 K (Samara and Peercy). So it probably turns polar too readily with strain or dopants. In PBEsol even the stress-free crystal distorts, by its vibration at (½, ½, ¼), which the real one doesn't."], "members": [{"member": "0%", "note": "Its own record lists a doubt.", "r²SCAN+rVV10": 2.3, "PBEsol": 1.1, "LDA": 3.0}, {"member": "25%", "note": "Its own record lists a doubt.", "r²SCAN+rVV10": 2.3, "PBEsol": 1.9, "LDA": 2.0}, {"member": "50%", "note": "Its own record lists a doubt.", "r²SCAN+rVV10": 3.3, "PBEsol": 3.0, "LDA": 2.4}, {"member": "100%", "r²SCAN+rVV10": 6.1, "PBEsol": 6.5, "LDA": 5.4}], "agreement": {"margin": 0.3, "all methods": {"on_each_member's_sign": {"agree": 4, "disagree": 0}, "on_each_pair's_order": {"agree": 4, "disagree": 2}}, "PBEsol against r²SCAN+rVV10": {"on_each_member's_sign": {"agree": 4, "disagree": 0}, "on_each_pair's_order": {"agree": 5, "disagree": 0, "too_close_to_tell": 1}, "mean_difference": -0.375, "mean_absolute_difference_as_percent_of_the_mean_size": 16.4, "mean_absolute_difference_in_changes_between_members_as_percent_of_their_mean_size": 39.5}, "LDA against r²SCAN+rVV10": {"on_each_member's_sign": {"agree": 4, "disagree": 0}, "on_each_pair's_order": {"agree": 4, "disagree": 1, "too_close_to_tell": 1}, "mean_difference": -0.3, "mean_absolute_difference_as_percent_of_the_mean_size": 18.6, "mean_absolute_difference_in_changes_between_members_as_percent_of_their_mean_size": 41.9}}}, {"quantity": "1000 over the mean static permittivity", "methods_and_checks": ["DFT in VASP at 0 K, in small ordered cells, from structures that the learned potential PET-MAD proposed. Each functional has its own relaxations. A ferroelectric cell's permittivity is that of one frozen domain. So a dopant or strain that makes it more polar can lower it here, and yet raise it at room temperature, by bringing the Curie point nearer. No such permittivity has a check against measurements. Of the checks against measurements that bear on such cells, r²SCAN+rVV10 passed 1 and missed 3, as the members' records say. Undoped rutile TiO₂ is much too soft here. Its permittivity in r²SCAN+rVV10 is about 270 along a and 440 along c, against a measured 90 and 167 at room temperature, and 115 and 251 at 4 K (Samara and Peercy). So it probably turns polar too readily with strain or dopants. In PBEsol even the stress-free crystal distorts, by its vibration at (½, ½, ¼), which the real one doesn't."], "members": [{"member": "0%", "note": "Its own record lists a doubt.", "r²SCAN+rVV10": 3.1, "PBEsol": 2.0, "LDA": 4.1}, {"member": "25%", "note": "Its own record lists a doubt.", "r²SCAN+rVV10": 3.3, "PBEsol": 3.3, "LDA": 2.8}, {"member": "50%", "note": "Its own record lists a doubt.", "r²SCAN+rVV10": 4.7, "PBEsol": 4.9, "LDA": 3.7}, {"member": "100%", "r²SCAN+rVV10": 8.4, "PBEsol": 9.7, "LDA": 8.1}], "agreement": {"margin": 0.3, "all methods": {"on_each_member's_sign": {"agree": 4, "disagree": 0}, "on_each_pair's_order": {"agree": 4, "disagree": 2}}, "PBEsol against r²SCAN+rVV10": {"on_each_member's_sign": {"agree": 4, "disagree": 0}, "on_each_pair's_order": {"agree": 5, "disagree": 0, "too_close_to_tell": 1}, "mean_difference": 0.1, "mean_absolute_difference_as_percent_of_the_mean_size": 13.3, "mean_absolute_difference_in_changes_between_members_as_percent_of_their_mean_size": 42.8}, "LDA against r²SCAN+rVV10": {"on_each_member's_sign": {"agree": 4, "disagree": 0}, "on_each_pair's_order": {"agree": 4, "disagree": 1, "too_close_to_tell": 1}, "mean_difference": -0.2, "mean_absolute_difference_as_percent_of_the_mean_size": 14.4, "mean_absolute_difference_in_changes_between_members_as_percent_of_their_mean_size": 35.8}}}, {"quantity": "the permittivity between fields of ±1 MV/cm normal to the film", "methods_and_checks": ["DFT in VASP at 0 K, in small ordered cells, from structures that the learned potential PET-MAD proposed. Each functional has its own relaxations. Of the checks against measurements that bear on such cells, r²SCAN+rVV10 passed none and missed 1, as the members' records say."], "members": [{"member": "0%", "note": "Its own record lists a doubt.", "r²SCAN+rVV10": 304.0, "PBEsol": 415.0, "LDA": 272.0}, {"member": "25%", "note": "Its own record lists a doubt.", "r²SCAN+rVV10": 357.0, "PBEsol": 473.0, "LDA": 325.0}, {"member": "50%", "note": "Its own record lists a doubt.", "r²SCAN+rVV10": 411.0, "PBEsol": 520.0, "LDA": 389.0}, {"member": "100%", "r²SCAN+rVV10": 171.0, "PBEsol": 160.0, "LDA": 197.0}], "agreement": {"margin": 11.7, "all methods": {"on_each_member's_sign": {"agree": 4, "disagree": 0}, "on_each_pair's_order": {"agree": 6, "disagree": 0}}, "PBEsol against r²SCAN+rVV10": {"on_each_member's_sign": {"agree": 4, "disagree": 0}, "on_each_pair's_order": {"agree": 6, "disagree": 0}, "mean_difference": 81.2, "mean_absolute_difference_as_percent_of_the_mean_size": 27.9, "mean_absolute_difference_in_changes_between_members_as_percent_of_their_mean_size": 49.5}, "LDA against r²SCAN+rVV10": {"on_each_member's_sign": {"agree": 4, "disagree": 0}, "on_each_pair's_order": {"agree": 6, "disagree": 0}, "mean_difference": -15.0, "mean_absolute_difference_as_percent_of_the_mean_size": 9.0, "mean_absolute_difference_in_changes_between_members_as_percent_of_their_mean_size": 23.8}}}, {"quantity": "the gap, in eV", "methods_and_checks": ["DFT in VASP at 0 K, in small ordered cells, from structures that the learned potential PET-MAD proposed. Each functional has its own relaxations, but for the hybrids and any G₀W₀, which are on the r²SCAN+rVV10 structures. Of the checks against measurements that bear on such cells, HSE06 passed 1 and missed none, as the members' records say."], "members": [{"member": "0%", "note": "Its own record lists a doubt.", "r²SCAN+rVV10": 2.21, "PBEsol": 1.87, "LDA": 1.84, "HSE06": 3.4, "dielectric-dependent hybrid": 3.0}, {"member": "25%", "note": "Its own record lists a doubt.", "r²SCAN+rVV10": 2.23, "PBEsol": 1.91, "LDA": 1.85, "HSE06": 3.42, "dielectric-dependent hybrid": 3.04}, {"member": "50%", "note": "Its own record lists a doubt.", "r²SCAN+rVV10": 2.28, "PBEsol": 1.97, "LDA": 1.9, "HSE06": 3.46, "dielectric-dependent hybrid": 3.12}, {"member": "100%", "r²SCAN+rVV10": 2.42, "PBEsol": 2.13, "LDA": 2.03, "HSE06": 3.59, "dielectric-dependent hybrid": 3.33}], "agreement": {"margin": 0.02, "all methods": {"on_each_member's_sign": {"agree": 4, "disagree": 0}, "on_each_pair's_order": {"agree": 5, "disagree": 0, "too_close_to_tell": 1}}, "PBEsol against r²SCAN+rVV10": {"on_each_member's_sign": {"agree": 4, "disagree": 0}, "on_each_pair's_order": {"agree": 5, "disagree": 0, "too_close_to_tell": 1}, "mean_difference": -0.315, "mean_absolute_difference_as_percent_of_the_mean_size": 13.8, "mean_absolute_difference_in_changes_between_members_as_percent_of_their_mean_size": 23.5}, "LDA against r²SCAN+rVV10": {"on_each_member's_sign": {"agree": 4, "disagree": 0}, "on_each_pair's_order": {"agree": 5, "disagree": 0, "too_close_to_tell": 1}, "mean_difference": -0.38, "mean_absolute_difference_as_percent_of_the_mean_size": 16.6, "mean_absolute_difference_in_changes_between_members_as_percent_of_their_mean_size": 8.8}, "HSE06 against r²SCAN+rVV10": {"on_each_member's_sign": {"agree": 4, "disagree": 0}, "on_each_pair's_order": {"agree": 5, "disagree": 0, "too_close_to_tell": 1}, "mean_difference": 1.18, "mean_absolute_difference_as_percent_of_the_mean_size": 51.8, "mean_absolute_difference_in_changes_between_members_as_percent_of_their_mean_size": 10.3}, "dielectric-dependent hybrid against r²SCAN+rVV10": {"on_each_member's_sign": {"agree": 4, "disagree": 0}, "on_each_pair's_order": {"agree": 5, "disagree": 0, "too_close_to_tell": 1}, "mean_difference": 0.838, "mean_absolute_difference_as_percent_of_the_mean_size": 36.7, "mean_absolute_difference_in_changes_between_members_as_percent_of_their_mean_size": 57.4}}}]}